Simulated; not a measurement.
{"formula": "La4YMg5", "space_group": "P4/mmm", "property": "relaxed structure and formation energy", "method": {"name": "r²SCAN", "program": "dft", "known_error": "On alloys and other crystals with few anions or none in our tests, it missed measured formation enthalpies by 0.05 eV per atom and volumes by 1.5% on average. Its competing phases and elements may have used any of our builds. Put on one zero, their energies agreed within 0.13 meV per atom in nine of ten, but about one magnetic run in fifty ended in another state."}, "notes": ["A learned potential took the relaxation's first steps, and DFT finished it. No distortion of lower symmetry was looked for, except any that an order of spins or orbitals brings, so the crystal may be unstable against one.", "The hull is built from a list of measured and predicted phases of these elements, in the same method. Most of those were relaxed by a learned potential and then loosely by DFT, which in a few left the potential's cell as it was.", "In our tests the cohesive energies of 22 transition metals missed by 0.4 eV per atom on average, and a compound carries its elements' errors in proportion.", "The states at the Fermi level are averaged over about 0.1 eV.", "A label such as La1 counts that element's sites, in the structure's order.", "The formation energy is relative to double hcp La, hcp Y (ferromagnetic in r²SCAN, unlike the real metal; the moments lower that metal by about 40 meV per Y atom) and hcp Mg.", "Our list of phases has no other structure of this formula, so none was compared."], "caution": "Some of these results are doubtful; see the notes after them.", "structure": {"cell": {"a": 3.941, "c": 19.775}, "sites": [["La", "2g", 0, 0, 0.1946], ["La", "2g", 0, 0, 0.3974], ["Y", "1a", 0, 0, 0], ["Mg", "1d", 0.5, 0.5, 0.5], ["Mg", "2h", 0.5, 0.5, 0.0907], ["Mg", "2h", 0.5, 0.5, 0.2962]], "relaxed_in": "r²SCAN", "before_relaxation": {"source": "a calculated one from the Alexandria database", "space_group": "P4/mmm", "cell": {"a": 3.929, "c": 19.678}, "sites": [["La", "2g", 0, 0, 0.1945], ["La", "2g", 0, 0, 0.3976], ["Y", "1a", 0, 0, 0], ["Mg", "1d", 0.5, 0.5, 0.5], ["Mg", "2h", 0.5, 0.5, 0.0912], ["Mg", "2h", 0.5, 0.5, 0.2963]]}}, "values": {"formation_energy_eV_per_atom": -0.119, "energy_above_hull_meV_per_atom": 4, "cohesive_energy_eV_per_atom": 2.96, "band_gap_eV": 0.0, "states_at_fermi_level_per_eV_per_atom": 1.0, "unenhanced_sommerfeld_coefficient_mJ_per_K2_per_mol_of_atoms": 2.37, "density_g_per_cm3": 4.14, "volume_Å3_per_atom": 30.71, "magnetic_order": "ferrimagnetic", "kind_of_order_is_decided_in_this_method": false, "net_moment_μB_per_formula_unit": 0.02, "dimensions_of_bonding": 3, "is_polar": false, "nearest_neighbours_Å": {"Y–Mg": 3.31, "La–Mg": 3.43}, "neighbours": {"La1": "8 Mg (4 at 3.43 and 4 at 3.46 Å), 1 Y at 3.85 Å and 5 La (4 at 3.94 and 1 at 4.01 Å)", "La2": "8 Mg (4 at 3.43 and 4 at 3.45 Å) and 6 La (4 at 3.94, 1 at 4.01 and 1 at 4.06 Å)", "Y": "8 Mg at 3.31 Å and 2 La at 3.85 Å", "Mg1": "8 La at 3.45 Å", "Mg2": "4 Y at 3.31 Å, 4 La at 3.46 Å and 1 Mg at 3.59 Å", "Mg3": "8 La at 3.43 Å"}, "shortest_distances_of_other_pairs_Å": {"Y–Y": 3.94}, "lowest_mixture_of_other_formulas": [{"formula": "LaMg", "space_group": "Pm-3m", "share_of_atoms": 0.8, "formation_energy_eV_per_atom": -0.125, "structure_is_from": "the Materials Project"}, {"formula": "YMg", "space_group": "Pm-3m", "share_of_atoms": 0.2, "formation_energy_eV_per_atom": -0.112, "structure_is_from": "the Materials Project"}], "energy_above_that_mixture_meV_per_atom": 4}, "notes_on_the_results": {"notes": ["The relaxed crystal is itself among the listed phases, one from Alexandria.", "The magnetic order is undecided, since the lowest states are too close to rank with confidence. DFT often gives a metal weak moments that the real one lacks, so this one's may not be real."]}, "run_times": {"relaxation_and_ground_state": ["The learned potential PET-MAD, first guess at the structure, which DFT may not use (10 atoms): 8 s on 4 vCPUs (Intel Xeon).", "r²SCAN single point, 4 runs (10 atoms): from 11 s (100 k-points, light settings) to 30 s (100 k-points, spin-polarised, light settings) on 4 vCPUs (AMD EPYC), summing to 82 s.", "r²SCAN single point (10 atoms, 324 k-points, spin-polarised): 26 s on 16 vCPUs (AMD EPYC).", "r²SCAN relaxation (10 atoms, 128 k-points, spin-polarised, 5 steps): 31 s on 16 vCPUs (AMD EPYC).", "r²SCAN single point, 4 runs (10 atoms, spin-polarised, light settings): from 22 s (162 k-points) to 38 s (100 k-points) on 4 vCPUs (AMD EPYC), summing to 1.9 min.", "r²SCAN single point, 5 runs (20 atoms, spin-polarised, light settings): from 15 s (81 k-points) to 38 s (50 k-points) on 16 vCPUs (AMD EPYC), summing to 1.9 min.", "r²SCAN single point with band energies (10 atoms, 324 k-points, bands at 96 k-points, spin-polarised): 26 s on 16 vCPUs (AMD EPYC).", "Together these used 66 vCPU-minutes."]}}